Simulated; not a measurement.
{"formula": "K2OsI2Cl4", "space_group": "C2/m", "property": "effective masses", "method": {"name": "r²SCAN+rVV10 without spin–orbit coupling or phonons, as the bare bands' conductivity masses, averaged over each edge's carriers at 300 K", "program": "The DFT code and BoltzTraP2 26.3.1", "known_error": "We have no test on magnets or on bands as narrow as its holes', whose masses depend strongly on the functional, and whose real carriers often hop as small polarons."}, "notes": ["A carrier's mass is the harmonic mean over directions.", "The distance to the next band is the least at one k-point, among the states within 0.1 eV of the edge.", "Spin–orbit coupling on its heavy atoms can change the masses markedly.", "The moments are held in their order, which a real crystal may have lost at 300 K. Another order, even of nearly the same energy, can halve or double a heavy mass.", "Values are capped at 50 mₑ. A heavier mass is only rough, and the interpolation's noise can make it far too light.", "The remaining notes are on the crystal's structure and ground state.", "Without a U, the gap in r²SCAN+rVV10 of a compound with moments on an open d shell can be several times too narrow.", "The magnetic orders were compared without spin–orbit coupling, which is strong on Os, and can change which is lowest.", "r²SCAN+rVV10 can choose the wrong magnetic order, or give one to a crystal that really has none."], "caution": "Some of these results are doubtful; see the notes after them.", "structure": {"cell": {"a": 12.545, "b": 7.131, "c": 7.304, "beta": 124.4}, "sites": [["K", "4i", 0.2514, 0, 0.8003], ["Os", "2a", 0, 0, 0], ["I", "4i", 0.2555, 0, 0.3224], ["Cl", "8j", 0.0317, 0.2323, 0.8084]], "relaxed_in": "r²SCAN+rVV10", "starting_structure": "a calculated one from the Alexandria database"}, "values": {"electron_mass_mₑ": 1.9, "electron_masses_by_direction_mₑ": {"at 20° from the normal to the ab plane": 0.81, "along b": 3.2, "at 20° from a": "over 50"}, "electron_density_of_states_mass_mₑ": 2.6, "effective_density_of_conduction_states_at_300_K_per_cm3": 1.1e+20, "distance_to_the_next_conduction_band_of_its_spin_eV": 0.09, "hole_mass_mₑ": 7.9, "hole_masses_by_direction_mₑ": {"at 20° from the normal to the ab plane": 3.5, "along b": 12, "along [10−1]": "over 50"}, "hole_density_of_states_mass_mₑ": 9.8, "effective_density_of_valence_states_at_300_K_per_cm3": 7.7e+20, "distance_to_the_next_valence_band_of_its_spin_eV": 0.33}, "ground_state": {"method": "r²SCAN+rVV10", "program": "dft", "energy_above_hull_meV_per_atom": 45, "magnetic_order": "antiferromagnetic"}, "notes_on_the_results": {"notes": ["Electrons: 0.81 mₑ at 20° from the normal to the ab plane, 3.23 along b and 120 at 20° from a, with a harmonic mean of 1.94. Their density-of-states mass, with all bands and valleys, is 2.64 mₑ. At the edge's own wavevector, the next band of its spin lies 0.19 eV higher. Among the states within 0.1 eV of the edge, that vertical distance falls to about 0.09 eV.", "Holes: 3.54 mₑ at 20° from the normal to the ab plane, 11.6 along b and 110 along [10−1], with a harmonic mean of 7.94. Their density-of-states mass, with all bands and valleys, is 9.80 mₑ. At the edge's own wavevector, the next band of its spin lies 0.47 eV lower. Among the states within 0.1 eV of the edge, that vertical distance falls to about 0.33 eV.", "The gap of these bands, 0.30 eV, is well under HSE06's, 1.31, so their edges may be other states than the real ones, or have other shapes.", "The magnetic cell is twice as large as the crystal's primitive cell. That folds the bands, so the next band can be the same one, brought from another wavevector.", "The remaining notes are on the crystal's structure and ground state.", "The crystal's relaxation began in space group I4/mmm with 9 atoms in the primitive cell, and didn't keep that symmetry.", "By the formula's charges, its Os has four 5d electrons, and in an octahedron spin–orbit coupling usually leaves such an ion with no moment (J = 0). So the real crystal may well have no moments on Os, and no order of them. In our tests K₂OsBr₆ and Ba₂YIrO₆ kept their moments even with the coupling, though both are really non-magnetic (Warzanowski et al., doi:10.1103/PhysRevB.108.125120, 2023; and Hammerath et al., arXiv:1707.06027, 2017)."]}, "run_times": {"this_property": ["r²SCAN+rVV10 single point with band energies, 6 runs (18 atoms, 72 k-points, spin-polarised): from 21 s (bands at 1 k-point) to 2.3 min (bands at 320 k-points) on 16 vCPUs, summing to 6.6 min.", "BoltzTraP2, band interpolation and Boltzmann transport (18 atoms, 8 bands, 401 irreducible k-points): 3 s on 4 vCPUs (Intel Xeon).", "Together these used 1.8 vCPU-hours."]}}